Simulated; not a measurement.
{"formula": "K4U3PuO12", "space_group": "C2/m", "property": "magnetic ground state among collinear orders", "method": {"name": "r²SCAN+U (U = 1 eV on uranium and 1 eV on Pu)", "program": "dft", "known_error": "Our tests don't give its error for the magnetic order of a compound of Np or Pu, and it can choose the wrong order, or give one to a crystal that really has none."}, "notes": ["The moments are spins alone, and a site's is that within a sphere whose radius is about 0.4 of its atom's shortest bond.", "A label such as U2 counts that element's sites, in the structure's order.", "The values with spin–orbit coupling rest on a further run, with no atom moved and the spins started along c. All the others leave it out. A small change in an actinide's spin doesn't show that the coupling matters little.", "The moments on uranium and plutonium are the spins alone, without the orbital moment, which opposes the spin and is usually as large or larger. The real moments on uranium and plutonium, and their order, may be quite different, or they may vanish.", "In our tests on UO₂, CeO₂ and CeF₃, the gap in r²SCAN+U was about 1 to 3 eV too narrow (against the measured gaps in Chen and Kaltsoyannis, J. Phys. Chem. C 126, 11426, 2022; Lukens et al., Chemical Science, 2023; and Itoh et al., Journal of Luminescence, 2009).", "With spin–orbit coupling a gap in r²SCAN+U is usually too narrow, so it needn't be nearer the real one than the gap without.", "With a U, an order of the f orbitals can distort a crystal far more than it really does."], "caution": "Some of these results are doubtful; see the notes after them.", "structure": {"cell": {"a": 8.623, "b": 12.175, "c": 7.458, "beta": 125.05}, "sites": [["K", "2a", 0, 0, 0], ["K", "2b", 0, 0.5, 0], ["K", "4f", 0.25, 0.25, 0.5], ["U", "2c", 0, 0, 0.5], ["U", "4e", 0.25, 0.25, 0], ["Pu", "2d", 0, 0.5, 0.5], ["O", "4g", 0, 0.2487, 0], ["O", "4i", 0.2337, 0, 0.4918], ["O", "8j", 0.1245, 0.1221, 0.7428], ["O", "8j", 0.1295, 0.3725, 0.7588]], "relaxed_in": "r²SCAN+U (U = 1 eV on uranium and 1 eV on Pu)", "starting_structure": "a calculated one from the Alexandria database"}, "values": {"magnetic_order": "antiferromagnetic", "kind_of_order_is_decided_in_this_method": true, "net_moment_μB_per_formula_unit": 0.0, "site_moments_μB": {"U2": [0.89, -0.89], "Pu": [3.56, -3.56]}, "with_spin_orbit": {"sizes_of_spin_moments_μB": {"U": {"from": 0.0, "to": 0.83}, "Pu": 3.38}}, "without_it_on_the_same_k_points": {"sizes_of_spin_moments_μB": {"U": {"from": 0.0, "to": 0.89}, "Pu": 3.56}}, "list_of_orders": [{"order": "the ground state's order (spins opposed in all of the U2–U2 pairs at 4.31 Å, all of the Pu–U2 pairs at 4.31 Å and none at 6.09 Å)", "energy_meV_per_magnetic_atom": -5.6}, {"order": "spins opposed in all of the U2–U2 pairs at 4.31 Å, half of the Pu–U2 pairs at 4.31 Å and half at 6.09 Å", "energy_meV_per_magnetic_atom": -4.1}, {"order": "spins opposed in half of the U2–U2 pairs at 4.31 Å, 3/4 of the Pu–U2 pairs at 4.31 Å and 3/4 at 6.09 Å", "energy_meV_per_magnetic_atom": -3.1}, {"order": "parallel spins", "energy_meV_per_magnetic_atom": 0}]}, "ground_state": {"method": "r²SCAN+U", "program": "dft", "energy_above_hull_meV_per_atom": 26}, "notes_on_the_results": {"notes": ["By their coarse meshes of k-points, the list's energies can be several meV off.", "The crystal's structure is within 0.1 Å of space group I4/mmm.", "The crystal's relaxation began in space group Im-3m with 20 atoms in the primitive cell, and didn't keep that symmetry.", "Spins are opposed in all of the Pu–U2 pairs at 4.31 Å and in all of the U2–U2 pairs at 4.31 Å. The pairs that O bridges at over 140° are Pu–O–U at 4.31 Å (179°), all opposed; and U–O–U at 4.31 Å (179°), all opposed.", "This is the lowest state found from ten collinear starts. The list's distances and energies, per magnetic atom, are from rougher runs with fewer k-points, on the structure relaxed from parallel spins. With the two compared states relaxed and with the full k-points, this state lies 6.0 meV per magnetic atom below parallel spins. The list leaves out further states, from −3.1 up. The atoms that count as magnetic here are 2/3 of the U and all of the Pu.", "The electrons with a U may settle in several states, and this is the lowest that a search found in this cell. The orbitals with a U have less symmetry than the starting structure, and the atoms were free to follow. A run that starts from free atoms' orbitals, with high parallel spins, ends instead in a metal. That lies 14 meV per atom above the lowest state that a search of the orbitals finds, with both on a starting guess that a learned potential had relaxed and DFT hadn't.", "The ground state's band edges weren't searched for again with spin–orbit coupling, so its gap with that may be too wide."]}}